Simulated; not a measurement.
{"formula": "B4C", "space_group": "Cm", "property": "point defect", "of": {"defect": "O on C's site", "site": ["C", "2a", 0.5729, 0, 0.9234]}, "method": {"name": "HSE06 supercell at one k-point, with the atoms relaxed from where r²SCAN left them after a search in PBEsol, and corrected for its size, with r²SCAN's changes of energy in a larger supercell of 315 atoms", "program": "VASP 6.6.1, with our DFT code for the band gap and the permittivities, and pydefect 0.10.1 for the correction", "known_error": "This sort of defect wasn't checked systematically, but donors' levels deeper than 0.1 eV were 0.3 eV from measured ones on average, and anion vacancies' 0.5 eV; those tests had no larger supercell and no relaxation in the hybrid. This method failed a later check on impurities of many sorts, though it would have passed without the cases in Ge. It missed 11 of 52 measured levels, and we allowed at most a fifth. With each missed one put at a band edge, it was off by 17% of the gap on average, and a guess of mid-gap by 24%. That leaves out 54 more, which it hadn't settled or hadn't been run for. Of the 33 in hosts other than Ge it missed 2, and was off by 9%, against that guess's 24%."}, "notes": ["Only the nearest neighbours are listed, so longer bonds may be left out. An element's sites are numbered in the order in which the structure lists them.", "The remaining notes are on the crystal's structure and ground state.", "The gap in r²SCAN is typically 20 to 30% too narrow, by our tests."], "caution": "Some of these results are doubtful; see the notes after them.", "structure": {"cell": {"a": 8.753, "b": 5.594, "c": 5.045, "beta": 118.8}, "sites": [["B", "2a", 0, 0, 0], ["B", "2a", 0.1853, 0, 0.6569], ["B", "2a", 0.3835, 0, 0.6313], ["B", "2a", 0.694, 0, 0.8085], ["B", "4b", 0.0249, 0.1625, 0.324], ["B", "4b", 0.1327, 0.2567, 0.1186], ["B", "4b", 0.251, 0.2543, 0.5142], ["B", "4b", 0.3567, 0.161, 0.3041], ["C", "2a", 0.1965, 0, 0.9945], ["C", "2a", 0.5729, 0, 0.9234], ["C", "2a", 0.8176, 0, 0.701]], "relaxed_in": "r²SCAN", "starting_structure": "a calculated one from the Alexandria database"}, "values": {"host_band_gap_eV": 3.79, "stable_charges": [2, 0], "transition_levels": [{"charges": "+2/0", "above_valence_band_eV": 0.14, "below_conduction_band_eV": 3.65}]}, "ground_state": {"method": "r²SCAN", "program": "our DFT code", "energy_above_hull_meV_per_atom": 0, "magnetic_order": "none"}, "notes_on_the_results": {"notes": ["Charges from +2 to −2 were calculated, in a supercell of 120 atoms whose images lie 10.1 Å apart. There, at one mean-value k-point, away from Γ, VASP relaxed 88 defect structures with PBEsol, and then, with r²SCAN, the best at each charge that the defect held. A relaxation stops, often at its first step in the second functional, once it is predicted to gain under 4 meV more in the first or 8 meV in the second, and that gain is counted. One that runs out of steps may have up to 50 meV left. The size correction (after Kumagai and Oba) uses a static permittivity of 7.3 to 8.2 by axis. Each of three sites of C had its own search through the charges. The numbers here are for the site C2, on which the defect costs least in r²SCAN, to within 0.05 eV, at a charge of 0.", "VASP then relaxed the perfect cell and five of the defect's structures in HSE06, on the same lattice. The perfect cell's atoms hardly moved. The valence-band top is the perfect cell's highest level, moved by r²SCAN's step from its k-point to the true top. The gap of 3.79 eV is HSE06's by our DFT code on r²SCAN's structure, less the 0.01 eV by which relaxing narrowed it at the cell's k-point.", "With r²SCAN, VASP also relaxed the states that are stable or nearly so in a larger supercell, of 315 atoms whose images lie 13.3 Å apart, and corrected them likewise. That changed their energies by −0.02 eV at +2, −0.08 eV at +1, −0.07 eV at 0, −0.04 eV at −1 and −0.12 eV at −2. HSE06 wasn't run in that cell, and its energies at those charges are given the same changes.", "As the Fermi level rises through the gap, the defect's charge goes from +2 to 0. (+2/0) lies 0.14 eV above the valence-band top and 3.65 eV below the conduction-band bottom. It takes more than one electron at once (negative U), and there the charge +1 lies 0.16 eV higher. No negative state was found to be stable in the gap (though the crossing (0/−1) lies only 0.14 eV inside the conduction band).", "Counting from the valence-band top, the study from r²SCAN's energies, in HSE06's gap of 3.80 eV on r²SCAN's structure, has (+2/0) at 0.22 eV.", "At a charge of +2, it has 4 B at 1.39 to 1.77 Å, where C had 4 B at 1.44 to 1.61 Å. At a charge of 0, it has 3 B at 1.43 to 1.47 Å, where C had 4 B at 1.44 to 1.61 Å (of which 1 B is now 2.39 Å away), and lies 0.7 Å off the site.", "At a charge of −2 it can rearrange, but the best such structure that was found misses being stable by 0.34 eV where it comes nearest: it has 3 B at 1.37 to 1.50 Å, where C had 4 B at 1.44 to 1.61 Å (of which 1 B is now 2.37 Å away), and lies 0.7 Å off the site, and 2 B atoms have moved 0.7 to 0.8 Å off their sites.", "The defect's own relaxation in HSE06 gained 0.02 eV at +2, 0.01 eV at +1, 0.01 eV at 0, 0.01 eV at −1 and 0.01 eV at −2.", "The following capture's numbers are only for information, and aren't settled, since one of its two states isn't counted as stable. At a charge of +2 the defect can capture an electron from the conduction-band bottom, which frees 3.48 eV. The atoms then move, by 3.2 amu^½ Å in mass-weighted distance, and give 1.84 eV to phonons, so the emission peaks at 1.64 eV. Of that relaxation, 0.06 eV is the correction for the cell's size, mostly for the ions' polarisation beyond it. The motion and its forces are only those within the cell. By the forces that set off that motion, the phonons' mean energy is 38 meV, and so the Huang–Rhys factor is 48. That makes the band 0.62 eV wide at half its height in the cold, and 0.79 eV at 300 K. The two states' parabolas cross 0.37 eV up, which is the classical barrier to capture without light. Any error in HSE06's gap passes into these energies. This capture is at the level (+2/+1), 0.31 eV above the valence-band top and 3.48 eV below the conduction-band bottom. That isn't among the levels above, since the state at a charge of +1 misses being stable by 0.16 eV where it comes nearest. In that state, with one unpaired electron and 63% of the atoms' spin on two B and one O, it has 3 B at 1.41 to 1.51 Å, where C had 4 B at 1.44 to 1.61 Å (of which 1 B is now 2.25 Å away), and lies 0.5 Å off the site.", "That near the valence-band top, and at so high a charge, (+2/0) may not lie in the gap at all, given the error of the correction for the cell's size.", "The levels on the other sites are only for information, and are from r²SCAN's energies in the first supercell, counted from HSE06's valence-band top. On C3 it costs 0.30 eV more in mid-gap, and has (+2/+1) at 0.42 eV; (+1/0) at 0.57 eV. On C1 it costs 2.72 eV more in mid-gap, and has (+2/+1) at 0.68 eV; (+1/0) at 1.21 eV; (0/−1) at 1.81 eV; (−1/−2) at 2.56 eV.", "HSE06 often makes so wide a gap too narrow, by a few tenths of an eV or, in the widest, by over 2 eV, so levels may lie further from one edge or both than is given, and one just inside the true gap may be missed.", "The functionals r²SCAN and HSE06 agree that this defect can turn positive (a donor level), and that it is stable at a charge of +2 and 0. A level counts here however deep it is, and needn't dope the crystal. Further charges may be stable in r²SCAN. The defect has no settled list of charges in DD-RSH-CAM. The one level that can be compared is (+2/0): r²SCAN and HSE06 put it 6% and 4% of the way up their gaps, and differ by 2% of the gap. Levels that aren't settled in DD-RSH-CAM are left out of this comparison, and the functionals may differ more on those. These results aren't independent: each hybrid starts from r²SCAN's structures and spins and tries no other charge, and r²SCAN takes HSE06's band edges."]}, "run_times": {"this_property": ["Our DFT code, r²SCAN single point (15 atoms, 80 k-points): 5 s on 4 vCPUs (AMD EPYC).", "Our DFT code, HSE06 single point with band energies (15 atoms, 60 k-points, bands at 4 k-points): 23 s on 16 vCPUs (AMD EPYC).", "Our DFT code, r²SCAN single point with band energies (15 atoms, 180 k-points, bands at 4 k-points): 7 s on 4 vCPUs (AMD EPYC).", "Our DFT code, r²SCAN DFPT Γ-point phonons, permittivity and Born charges with their ground state (15 atoms, 80 k-points, further k-points of its own for the field's response): 17 s on 16 vCPUs (AMD EPYC).", "pydefect, finite-size charge corrections, 90 runs: 2 to 4 s each on 4 vCPUs, summing to 3.9 min.", "Its runs, timed or not, include those on the perfect crystal, and the semilocal search for the defect's structures."]}}